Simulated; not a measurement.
{"material": "amorphous SiO₂/largely crystalline HfO₂ with an oxide layer of W", "family": "dipole layers between amorphous silica and largely crystalline hafnia", "design": {"dopant": "W", "codopant": null, "share": 50}, "added_cations_1e14_per_cm2": {"W": 7.26}, "method": "Learned potentials made this structure. NEP89 quenched the two films, and PET-MAD relaxed them, and then, with every mass set to 25 u, melted the middle of the stack at 5000 K, held it at 3200 K for 4.5 ps, cooled it to 1400 K in 9 ps and then to 100 K, and relaxed it. r²SCAN at 500 eV (PAW, Γ point, dipole correction) then relaxed it for up to 12 steps, towards 0.12 eV/Å. Atoms tagged 0 stayed where the potentials put them, and those tagged 2 moved as one body. The undoped stacks' and crystalline oxides' values were calculated beforehand in the DFT code, with the same PAW files. A threshold shift is the vacuum step of a blank, which is the same stack with a layer of HfO₂, less this stack's.", "check_against_measurements": "This method missed its check: for six elements, differences between mean shifts were 0.32 V off, where 0.25 was allowed and predicting no change gives 0.44. That supports a large change's direction, and not its size. The other quantities are unchecked. No measured shift was compared for W.", "limits": "There is no silicon channel, gate metal or fixed charge, and the layer was put at the interface by hand. The potentials have no explicit long-range electrostatics. PET-MAD's energies favour large dipoles more than r²SCAN's do, so it probably exaggerates differences between layers. The slab's free faces can set its gap. The melt's height is fixed by an assumed volume for each oxide, which the added thickness mostly repeats.", "note": "This is one small glass. Its step scatters from glass to glass by 0.6 to 1.2 V, depending on the layer, so only the mean of many is a prediction. A state's shares are as the DFT code divides it among the atoms, and another division would give other shares.", "zero_of_the_shifts": "The blank only adds HfO₂ to HfO₂, which should shift nothing, yet its vacuum step lies 0.26 ± 0.05 V from that of the stack with no layer, for an unknown cause. So the zero of these shifts is unsure by about that much, and those from the blank were mostly more negative than the measured ones. This layer's mean shift is negative from the blank and positive from the stack with no layer, so the calculation doesn't show which way it moves a threshold.", "threshold_shift_of_all_cells_V": {"mean": -0.239, "standard_error": 0.08, "cells": 127, "mean_from_the_stack_with_no_layer": 0.022}, "r2SCAN": {"vacuum_step_hafnia_less_silica_eV": -0.735, "slab_gap_eV": 2.494, "highest_filled_state_shares": {"Si": 0.0, "O": 0.95, "Hf": 0.05, "W": 0.0}, "lowest_empty_state_shares": {"Si": 0.0, "O": 0.39, "Hf": 0.03, "W": 0.58}, "threshold_shift_V": -0.426, "largest_force_left_eV_per_angstrom": 0.097, "dopants": {"W": {"effective_coordination_number": 4.67, "oxygen_bond_angstrom": 1.842, "share_of_its_oxygens_on_Si": 0.18, "share_of_its_oxygens_on_Hf": 0.53}}, "Si_O_Si_bridges": 45, "oxygens_on_one_Si": 6, "O_O_bonds": 0}, "structure_from_the_learned_potentials": {"cell_angstrom": [10.5, 10.5, 31.0], "elements": "Si Si O O Si O Si O Si Si O O O O O O Si O O Si O O Si O O O O O Si O O O O Si O O Si Si O O Si O Si Si O O Si Si O O O O O O Si O O O O O O O Si O O Si O Si Si O O Si O O O O O O Hf O Hf O O O Hf O O O O O O O Hf O O Hf O O O Hf O Hf Hf Hf Hf O Hf O Hf Hf O Hf O O O O O Hf O O Hf Hf O O Hf Hf O O O O O O O O O Hf Hf O O O Hf O Hf Hf O W W W W O O O W O W O O O O O O O O O W O O O O O W O O O O O", "tags": "01010000111000011101111001001111111001100001110001010110001110011110111022211112211121111122122211112122122121122121211221212111121112221121111211111111111111111111111111111111", "positions_angstrom": [[4.026, 0.804, 6.126], [8.048, 3.751, 11.927], [7.85, 9.579, 5.279], [7.718, 6.639, 9.873], [6.425, 9.243, 6.037], [7.815, 1.216, 8.493], [9.622, 6.257, 5.955], [5.628, 2.714, 8.773], [4.774, 7.839, 10.776], [2.759, 2.532, 10.549], [1.255, 5.478, 11.626], [0.784, 2.546, 5.434], [5.471, 4.987, 5.486], [0.204, 5.222, 5.254], [9.85, 6.064, 7.573], [5.321, 7.653, 9.252], [6.83, 1.973, 9.575], [1.821, 10.096, 9.696], [6.724, 6.075, 7.547], [6.362, 6.428, 9.032], [10.385, 4.381, 9.694], [3.621, 3.85, 10.224], [0.434, 4.141, 11.219], [9.876, 7.841, 5.608], [8.093, 5.905, 5.445], [4.384, 9.386, 11.021], [2.8, 4.302, 5.374], [1.184, 4.244, 7.447], [7.496, 6.76, 11.478], [6.103, 0.828, 10.458], [1.546, 6.302, 9.146], [2.264, 2.052, 9.099], [7.417, 2.884, 13.127], [4.726, 4.027, 9.058], [5.666, 5.144, 9.704], [3.598, 0.368, 7.659], [8.024, 10.09, 8.403], [1.904, 6.641, 10.707], [6.012, 7.398, 11.754], [4.524, 2.376, 5.969], [1.084, 0.961, 5.738], [5.212, 10.276, 5.653], [9.383, 9.387, 5.849], [8.722, 9.336, 11.356], [4.477, 2.94, 16.657], [3.66, 1.416, 11.265], [1.238, 4.073, 5.835], [2.177, 0.593, 8.448], [4.113, 4.438, 7.626], [5.362, 0.371, 12.948], [6.049, 7.687, 5.638], [3.479, 6.889, 10.974], [2.629, 0.649, 5.257], [8.16, 9.42, 9.851], [6.57, 2.8, 14.496], [6.734, 9.429, 7.639], [9.28, 9.691, 7.454], [1.032, 0.646, 7.325], [7.628, 3.028, 10.525], [1.452, 2.889, 11.411], [1.172, 8.01, 11.127], [10.432, 10.447, 5.156], [4.257, 4.004, 6.069], [8.503, 9.862, 14.84], [7.576, 5.292, 12.125], [1.192, 9.602, 11.113], [10.16, 10.062, 11.328], [0.467, 5.274, 8.467], [4.885, 0.38, 11.418], [7.768, 10.176, 12.346], [9.554, 3.486, 21.079], [6.55, 6.152, 5.952], [5.47, 9.79, 25.032], [7.936, 8.37, 23.689], [2.92, 9.913, 25.145], [9.504, 1.99, 17.059], [0.56, 3.432, 18.84], [0.04, 1.265, 23.104], [1.046, 1.981, 17.711], [10.443, 9.941, 25.188], [9.772, 1.367, 24.835], [6.799, 1.961, 17.547], [0.108, 8.122, 23.046], [8.306, 6.429, 21.891], [9.538, 4.704, 24.702], [1.422, 2.716, 21.434], [6.656, 1.245, 15.014], [4.018, 6.887, 20.837], [6.328, 5.643, 20.025], [0.283, 4.731, 23.144], [3.031, 6.571, 25.073], [7.96, 4.519, 23.518], [5.292, 1.682, 21.183], [0.535, 3.03, 24.982], [8.404, 6.396, 25.163], [6.691, 9.975, 23.462], [1.912, 10.132, 12.51], [5.69, 0.673, 19.347], [5.313, 5.238, 22.923], [9.746, 9.633, 16.275], [5.499, 1.314, 23.226], [4.877, 8.754, 20.965], [4.175, 8.253, 24.584], [1.864, 3.026, 23.456], [7.933, 4.584, 20.919], [2.687, 8.28, 23.169], [1.576, 9.976, 23.539], [4.599, 0.208, 17.08], [4.226, 1.067, 24.836], [2.088, 10.018, 19.806], [2.796, 4.833, 19.939], [9.597, 8.046, 24.74], [0.344, 6.456, 25.044], [6.399, 8.294, 19.634], [2.765, 4.818, 23.228], [2.106, 9.939, 17.609], [5.752, 1.757, 25.844], [4.579, 4.717, 20.944], [1.127, 6.304, 21.33], [8.622, 2.976, 25.544], [6.901, 6.345, 23.646], [0.876, 4.381, 20.566], [8.01, 0.886, 24.114], [8.447, 1.225, 20.354], [4.294, 4.954, 24.738], [10.282, 1.439, 21.028], [7.56, 6.388, 17.633], [1.21, 8.21, 19.719], [9.391, 6.068, 19.612], [3.451, 3.031, 24.907], [3.714, 8.746, 19.097], [5.398, 8.251, 22.894], [8.656, 7.809, 11.927], [5.523, 6.783, 25.02], [2.705, 1.162, 23.315], [1.658, 6.48, 23.475], [7.654, 10.169, 19.52], [6.576, 3.261, 21.469], [5.983, 4.309, 25.524], [3.96, 3.002, 21.758], [2.664, 6.782, 19.209], [1.063, 10.23, 21.545], [9.914, 7.522, 21.102], [6.812, 2.824, 24.604], [5.016, 3.113, 19.414], [9.771, 6.128, 17.757], [4.723, 1.848, 18.09], [6.07, 6.849, 18.464], [1.796, 10.201, 14.382], [7.306, 3.694, 15.654], [8.024, 3.915, 18.83], [6.063, 8.814, 14.531], [3.279, 3.051, 14.987], [2.82, 7.424, 17.11], [3.632, 9.026, 17.091], [9.653, 3.767, 12.107], [0.602, 8.912, 14.553], [2.707, 4.415, 14.159], [3.206, 9.417, 15.163], [9.874, 7.652, 16.812], [4.538, 5.953, 18.254], [0.984, 5.925, 18.154], [6.43, 10.169, 21.482], [0.743, 0.569, 15.715], [8.11, 3.095, 17.265], [3.747, 10.393, 21.065], [5.042, 3.165, 14.202], [5.372, 8.161, 17.253], [0.531, 0.735, 19.268], [8.982, 9.068, 20.49], [6.856, 10.205, 13.98], [9.441, 4.73, 16.736], [2.013, 3.023, 16.317], [2.984, 1.599, 18.629], [8.537, 9.948, 17.752], [2.662, 1.515, 14.202]]}, "structure_after_r2SCAN": {"cell_angstrom": [10.5, 10.5, 31.0], "elements": "Si Si O O Si O Si O Si Si O O O O O O Si O O Si O O Si O O O O O Si O O O O Si O O Si Si O O Si O Si Si O O Si Si O O O O O O Si O O O O O O O Si O O Si O Si Si O O Si O O O O O O Hf O Hf O O O Hf O O O O O O O Hf O O Hf O O O Hf O Hf Hf Hf Hf O Hf O Hf Hf O Hf O O O O O Hf O O Hf Hf O O Hf Hf O O O O O O O O O Hf Hf O O O Hf O Hf Hf O W W W W O O O W O W O O O O O O O O O W O O O O O W O O O O O", "tags": "01010000111000011101111001001111111001100001110001010110001110011110111022211112211121111122122211112122122121122121211221212111121112221121111211111111111111111111111111111111", "positions_angstrom": [[4.026, 0.804, 6.126], [8.037, 3.765, 11.923], [7.85, 9.579, 5.279], [7.708, 6.67, 9.868], [6.425, 9.243, 6.037], [7.815, 1.216, 8.493], [9.622, 6.257, 5.955], [5.628, 2.714, 8.773], [4.76, 7.844, 10.774], [2.752, 2.545, 10.53], [1.222, 5.5, 11.624], [0.784, 2.546, 5.434], [5.471, 4.987, 5.486], [0.204, 5.222, 5.254], [9.85, 6.064, 7.573], [5.302, 7.653, 9.247], [6.826, 1.966, 9.573], [1.818, 10.106, 9.697], [6.724, 6.075, 7.547], [6.356, 6.438, 9.029], [10.376, 4.383, 9.689], [3.612, 3.865, 10.208], [0.422, 4.151, 11.215], [9.876, 7.841, 5.608], [8.093, 5.905, 5.445], [4.372, 9.39, 11.024], [2.8, 4.302, 5.374], [1.184, 4.244, 7.447], [7.491, 6.789, 11.474], [6.093, 0.811, 10.43], [1.536, 6.308, 9.151], [2.252, 2.061, 9.083], [7.397, 2.924, 13.137], [4.731, 4.03, 9.056], [5.671, 5.147, 9.698], [3.598, 0.368, 7.659], [8.024, 10.09, 8.403], [1.891, 6.658, 10.712], [6.0, 7.409, 11.748], [4.524, 2.376, 5.969], [1.084, 0.961, 5.738], [5.212, 10.276, 5.653], [9.383, 9.387, 5.849], [8.712, 9.371, 11.372], [4.511, 3.042, 16.609], [3.657, 1.428, 11.231], [1.238, 4.073, 5.835], [2.177, 0.593, 8.448], [4.113, 4.438, 7.626], [5.364, 0.427, 12.923], [6.049, 7.687, 5.638], [3.47, 6.889, 10.972], [2.629, 0.649, 5.257], [8.153, 9.44, 9.861], [6.529, 2.942, 14.502], [6.734, 9.429, 7.639], [9.28, 9.691, 7.454], [1.032, 0.646, 7.325], [7.614, 3.019, 10.534], [1.451, 2.91, 11.398], [1.184, 8.037, 11.139], [10.432, 10.447, 5.156], [4.257, 4.004, 6.069], [8.511, 10.16, 14.893], [7.582, 5.312, 12.1], [1.197, 9.63, 11.128], [10.159, 10.077, 11.33], [0.467, 5.274, 8.467], [4.875, 0.388, 11.401], [7.784, 10.229, 12.37], [9.581, 3.622, 21.068], [6.55, 6.152, 5.952], [5.493, 9.922, 25.029], [7.959, 8.503, 23.686], [2.944, 10.046, 25.142], [9.545, 2.183, 17.014], [0.582, 3.634, 18.841], [0.069, 1.397, 23.102], [1.072, 2.195, 17.724], [10.467, 10.073, 25.185], [9.795, 1.499, 24.832], [6.831, 2.136, 17.536], [0.129, 8.262, 23.05], [8.347, 6.556, 21.887], [9.562, 4.836, 24.699], [1.447, 2.858, 21.433], [6.515, 1.388, 15.022], [4.065, 7.012, 20.818], [6.364, 5.781, 20.036], [0.308, 4.86, 23.134], [3.055, 6.703, 25.07], [7.983, 4.651, 23.515], [5.291, 1.808, 21.18], [0.559, 3.162, 24.978], [8.428, 6.528, 25.16], [6.715, 10.107, 23.459], [1.921, 10.201, 12.5], [5.727, 0.816, 19.325], [5.344, 5.355, 22.918], [9.774, 9.802, 16.294], [5.523, 1.447, 23.223], [4.901, 8.887, 20.952], [4.198, 8.385, 24.58], [1.888, 3.158, 23.453], [7.955, 4.7, 20.921], [2.711, 8.412, 23.166], [1.6, 10.109, 23.536], [4.616, 0.325, 17.08], [4.25, 1.199, 24.833], [2.102, 10.141, 19.787], [2.808, 4.978, 19.938], [9.62, 8.178, 24.737], [0.368, 6.588, 25.041], [6.432, 8.425, 19.635], [2.789, 4.95, 23.225], [2.151, 10.003, 17.617], [5.776, 1.889, 25.841], [4.606, 4.84, 20.927], [1.153, 6.455, 21.344], [8.646, 3.108, 25.541], [6.924, 6.477, 23.642], [0.897, 4.537, 20.606], [8.034, 1.018, 24.111], [8.478, 1.353, 20.386], [4.318, 5.086, 24.734], [10.32, 1.572, 21.032], [7.564, 6.498, 17.615], [1.242, 8.329, 19.704], [9.442, 6.226, 19.59], [3.474, 3.163, 24.903], [3.748, 8.86, 19.091], [5.414, 8.396, 22.889], [8.641, 7.84, 11.936], [5.547, 6.915, 25.016], [2.728, 1.294, 23.311], [1.682, 6.613, 23.472], [7.677, 10.321, 19.532], [6.585, 3.388, 21.443], [6.006, 4.442, 25.52], [3.976, 3.14, 21.755], [2.703, 6.91, 19.179], [1.081, 10.349, 21.527], [9.939, 7.666, 21.104], [6.836, 2.956, 24.601], [5.01, 3.236, 19.394], [9.814, 6.266, 17.744], [4.751, 1.97, 18.055], [6.1, 6.967, 18.479], [1.803, 10.334, 14.382], [7.314, 3.842, 15.619], [8.081, 4.066, 18.818], [6.129, 8.939, 14.575], [3.266, 3.199, 14.943], [2.87, 7.521, 17.088], [3.679, 9.122, 17.065], [9.643, 3.766, 12.102], [0.574, 9.076, 14.543], [2.633, 4.512, 14.084], [3.2, 9.515, 15.154], [9.852, 7.816, 16.829], [4.58, 6.06, 18.248], [1.03, 6.081, 18.096], [6.446, 10.302, 21.47], [0.824, 0.69, 15.766], [8.14, 3.268, 17.238], [3.772, 10.534, 21.04], [5.026, 3.393, 14.166], [5.405, 8.281, 17.258], [0.58, 0.909, 19.251], [8.999, 9.198, 20.483], [6.86, 10.354, 14.004], [9.462, 4.895, 16.687], [2.05, 3.212, 16.307], [3.002, 1.744, 18.577], [8.6, 10.14, 17.778], [2.671, 1.64, 14.186]]}, "run_times": ["melt and quench of 2 cells with the learned potential PET-MAD, 64 runs (176 atoms): 2,266 to 5,828 s each on 4 vCPUs (AMD EPYC, Intel Xeon).", "r²SCAN relaxation, 126 runs (176 atoms): 113 to 816 s each on 16 vCPUs (AMD EPYC, Intel Xeon).", "HSE06 single point, 4 runs (176 atoms): 574 to 992 s each on 16 vCPUs (AMD EPYC, Intel Xeon).", "r²SCAN relaxation (176 atoms): 554 s on 16 vCPUs (AMD EPYC)."]}